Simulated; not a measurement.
{"formula": "Na3Fe3(PO4)4", "space_group": "C2/c", "property": "magnetic ordering temperature, exchange couplings and magnons", "method": {"name": "r²SCAN+U (U = 2.5 eV on Fe) fit to collinear orders' energies, with a classical Monte Carlo", "program": "The DFT code and UppASD 6.0.2", "known_error": "On oxides and fluorides with a U it was mostly too low, and came within a quarter of the measured ordering temperature for 7 of 9 in our first test but only 1 of 11 in a second, where it gave 0.1 to 2 times the measured one, and it was far too high for a ferromagnetic iodide."}, "notes": ["These values belong to the calculated collinear order, which may well not be the real one, and another order would have others.", "The couplings are from the energies of collinear orders, with the relaxed crystal held. 24 runs were made, in cells of up to 104 atoms. The k-meshes have 8 to 16 points.", "The model leaves out anisotropy, which can hold a collinear order against a small gain.", "The Curie–Weiss temperature is much rougher than an ordering temperature, and can have the wrong sign where couplings compete.", "A coupling's neighbours are the number of such pairs that an atom of its first site has, on average.", "With the same couplings, quantum spins S would have mean-field and Curie–Weiss temperatures (S + 1)/S times as large as these classical ones.", "With a U the couplings and magnons may still be too strong. Classical spins order too low, which can hide that in the temperature.", "An element's sites are numbered as they come in the structure.", "The remaining notes are on the crystal's structure and ground state.", "A non-collinear magnetic order, of which none was calculated, may be lower.", "In our tests on oxides, the gap in r²SCAN with a U missed measured ones by 0.5 eV on average, and was about as often too wide as too narrow.", "r²SCAN+U can choose the wrong magnetic order, or give one to a crystal that really has none."], "caution": "Some of these results are doubtful; see the notes after them.", "structure": {"cell": {"a": 19.561, "b": 6.408, "c": 10.613, "beta": 91.73}, "sites": [["Na", "4e", 0, 0.6276, 0.25], ["Na", "8f", 0.0829, 0.1375, 0.471], ["Fe", "4c", 0.25, 0.25, 0], ["Fe", "8f", 0.156, 0.4754, 0.2479], ["P", "8f", 0.0867, 0.3399, 0.9905], ["P", "8f", 0.2019, 0.0214, 0.7425], ["O", "8f", 0.0249, 0.2088, 0.9581], ["O", "8f", 0.0832, 0.4549, 0.1187], ["O", "8f", 0.0948, 0.4881, 0.3878], ["O", "8f", 0.1513, 0.2008, 0.9934], ["O", "8f", 0.1577, 0.2116, 0.7136], ["O", "8f", 0.1574, 0.1644, 0.2744], ["O", "8f", 0.2436, 0.4433, 0.1467], ["O", "8f", 0.2463, 0.4805, 0.8647]], "relaxed_in": "r²SCAN+U (U = 2.5 eV on Fe)", "starting_structure": "a measured one from the Crystallography Open Database"}, "values": {"neel_temperature_K": null, "mean_field_temperature_K": null, "curie_weiss_temperature_K": -165, "model_keeps_the_order": false, "magnon_bandwidth_meV": null, "mean_spins_with_what_they_induce_μB": {"Fe1": 5.0, "Fe2": 5.0}, "chief_couplings": [{"pair": "Fe1–Fe2", "distance_Å": 3.56, "neighbours": 2, "spins": "opposed", "J_meV": -13.5}, {"pair": "Fe1–Fe2", "distance_Å": 3.65, "neighbours": 2, "spins": "half opposed", "J_meV": -8.3}, {"pair": "Fe1–Fe2", "distance_Å": 5.64, "neighbours": 2, "spins": "half opposed", "J_meV": -0.36}, {"pair": "Fe1–Fe2", "distance_Å": 5.94, "neighbours": 2, "spins": "parallel", "J_meV": -0.45}, {"pair": "Fe2–Fe2", "distance_Å": 4.88, "neighbours": 2, "spins": "half opposed", "J_meV": -1.9}, {"pair": "Fe2–Fe2", "distance_Å": 5.32, "neighbours": 2, "spins": "half opposed", "J_meV": -2.3}, {"pair": "Fe2–Fe2", "distance_Å": 6.11, "neighbours": 1, "spins": "half opposed", "J_meV": -0.04}, {"pair": "Fe2–Fe2", "distance_Å": 6.41, "neighbours": 2, "spins": "opposed", "J_meV": -2.6}, {"pair": "Fe2–Fe2", "distance_Å": 7.12, "neighbours": 1, "spins": "parallel", "J_meV": -0.29}, {"pair": "Fe2–Fe2", "distance_Å": 7.3, "neighbours": 1, "spins": "opposed", "J_meV": -0.18}, {"pair": "Fe1–Fe1", "distance_Å": 6.2, "neighbours": 4, "spins": "half opposed", "J_meV": -2.3}]}, "ground_state": {"method": "r²SCAN+U", "program": "dft", "energy_above_hull_meV_per_atom": 0, "magnetic_order": "antiferromagnetic"}, "notes_on_the_results": {"notes": ["They are fitted to E = −Σ J e·e over pairs of unit vectors, so a positive J favours parallel spins. There are 14 couplings, out to 7.4 Å, which take in those of longer bonds. Of the couplings, 3 are too small to tell from none, and taken as none. The fit misses the energies by 0.02 meV per spin, where those energies span 32 meV per spin.", "All of one atom's couplings add up to: Fe1 +26.2, Fe2 +18.1 meV. In such a sum each counts as positive where it favours this order. In the model, parallel spins lie 32 meV per spin above this order, with the structure held.", "Cooled in UppASD, the model ends in a spiral or canted state, 1.4 meV per spin below this order. That gain is 11.7% of the cooled state's energy. In that state the Fe1–Fe2 pairs at 3.56 Å that are opposed in this order have a mean cosine of −0.85, and the Fe1–Fe2 pairs at 3.65 Å that are parallel in this order have a mean cosine of −0.52.", "In a classical Monte Carlo (UppASD) the cooled state orders at 19 K, against 93 K in mean field. Since that state isn't the collinear order that was calculated, neither of its temperatures is given as a value. In one direction its order has next to no stiffness, since its layers or chains are hardly coupled or since couplings cancel, and a lone layer or chain of such spins never quite orders. So the Monte Carlo's figure is only an estimate: the temperature at which the order spreads across the finite sample that was simulated, or across one of its layers. Whether and where the real crystal orders would depend on its anisotropy and on quantum fluctuations, which are left out."]}, "run_times": {"this_property": ["r²SCAN+U single point, 24 runs (spin-polarised): from 17 s (52 atoms, 16 k-points) to 93 s (104 atoms, 16 k-points) on 16 vCPUs (AMD EPYC), summing to 18 min.", "UppASD, classical Heisenberg Monte Carlo temperature scan with the model's ground state (12 spins and 76 couplings per cell, supercells of some thousands of spins): 66 s on 16 vCPUs (AMD EPYC).", "Together these used 5.1 vCPU-hours."]}}